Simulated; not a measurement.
{"case": "N in place of Si at the interface of WSi₂(110) on Si(001)", "method": "The results below are calculated by density functional theory, and not measured. Each follows the name of its functional. The learned potential PET-MAD relaxed 266 starting structures. From its lowest, undistorted sites and displacements of the best, r²SCAN in our DFT code (PAW, 500 eV, Gaussian smearing of 0.1 eV) relaxed 38 to 0.02 eV/Å on a shifted 3×2 k-mesh, and gave the listed sites' values on 6×4. The slab has a dipole correction. Its two ends are held, at the distance that PET-MAD's relaxation or else the clean cell gave, unless r²SCAN's stress across it was over 0.3 GPa and so reset that. HSE06, also in our DFT code, ran on the whole cell at r²SCAN's structures. Its value is its difference from r²SCAN on 2×1, added to r²SCAN's. Taking that on 2×1 with another shift instead moves the energies and shifts that are given by up to 0.07 eV. For 1 of HSE06's sites our DFT code warned that a state with a gap or unpaired electrons might lie lower, which wasn't pursued. Band edges are the bulk crystal's in the same functional, placed in the cell by the potential at its atoms. A site has spin only where a moment is given. Nothing has spin–orbit coupling.", "check_against_measurements": "This method failed its check against measurements: r²SCAN missed 14 segregation and partition energies at silicides and germanides by 0.46 eV (root mean square), against 0.28 eV for guessing zero, though nearly all of those rest on one study each and about half weren't at equilibrium. Its shifts at the lowest site missed 22 measured changes in the effective barrier, mostly at unknown densities of dopant, by 0.26 eV, against 0.29 eV for guessing no change, and had the right sign for only 11 of the 15 that were 0.1 eV or more. No measurement tested the segregation energy from the semiconductor's interior, which site is lowest, the barriers themselves, or any value in HSE06 or at the lower density.", "numerical_checks": "In 24 cases at contacts, r²SCAN single points in VASP came within 0.08 eV of our DFT code's for one segregation energy each and any shift, and a finer k-mesh moved those by up to 0.04 eV. A longer search found no lower site for that energy but for a form of Se in Si that only a dense sheet can take. A slab thinner by a fifth moved four dopants' energies at one contact by up to 0.07 eV from the semiconductor's interior and 0.13 eV from the metal's.", "limits": "This is one ordered interface at 0 K, with one dopant atom in each cell. It has no steps, dislocations, vacancies, clusters or second phases, which can dominate a real sample, and nothing tests whether so much of the dopant would dissolve.", "interface": "Calculated figures here are r²SCAN's, unless another method is named. WSi₂ (C11b, space group I4/mmm, with a = 3.21 and c = 7.80 Å before straining) is laid with its (110) face on Si(001), and its [1 −1 1] direction along the semiconductor's [1 1 0]. The semiconductor has r²SCAN's own lattice, and the contact is strained to fit it, by +2.3% along that direction and −1.9% across it, with a shear strain of 0.3%. This orientation was picked because it fits a small cell, and needn't be the one in which a real film grows. The Si ends in a plane of 6 Si, with 2 bonds between those atoms. The next plane has 1 Si, and the one over it 10 Si and 5 W. At the interface, 1 Si lies off the contact's own sites, and is counted with it. The bonds from the semiconductor to the contact, up to 1.2 times the sum of the covalent radii, are 6 Si–W of 2.44 to 2.66 Å and 4 Si–Si of 2.41 to 2.55 Å. The slab has 29 Å of the semiconductor under 16 Å of the contact. The contact's far face is held on the strained crystal's sites, and is bare. Hydrogen closes every bond of the semiconductor's far face. The learned potential PET-MAD searched over where each crystal ends and how the two lie, with single atoms of W and Si added or removed, and r²SCAN relaxed 10 of its lowest structures. The lowest of those was taken. Short anneals with that potential then found no lower arrangement of the same atoms. The search may have missed a lower structure, and kept only abrupt ones, so any mixing or further reaction of the two crystals is left out. The structure wasn't compared with a measured one.", "definitions": "The segregation energy is that of the cell with N on the lowest site found at the interface, less that with it on the lowest found in one side's interior, both in place of Si. It is negative where the dopant prefers the interface, which reaches from about 3.6 Å under the boundary to 3.3 Å over it. The boundary is the height at which Si, below, meets WSi₂. The energies in sites count from that lowest site at the interface. Every cell is neutral and has one dopant, so in an interior too the dopants form a sheet. Its carriers can pass to the other side, 1 to 2 nm away, so that reference isn't a bulk crystal's at a set Fermi level. The shift is the doped cell's barrier for electrons less the clean cell's, from the electrostatic potential at the deep atoms of each side, so that it includes any band bending in the first 1 to 2 nm. The barrier for holes changes by as much the other way. A barrier lies between the Fermi level and a band edge of bulk Si, and is negative where the Fermi level is in that band. N was also tried in place of W or as an interstitial, with DFT only where the potential put that near the lowest. Sites that replace different atoms are compared at the chemical potentials that the crystals Si and WSi₂ set.", "warnings": ["HSE06 had a coarse k-mesh here, on which other contacts' shifts were up to about 0.1 eV off.", "There is no value at a lower density, so how far the results are from a lone dopant's is untested.", "Some of these results are doubtful; see the notes after them."], "dopant_density_in_1e14_per_cm2": 1.12, "segregation_energy_eV": {"from the interior of Si": {"r2SCAN": -1.48, "HSE06": null}, "from the interior of WSi₂": {"r2SCAN": -3.29, "HSE06": -3.43}}, "electron_barrier_shift_eV": {"r2SCAN": 0.12, "HSE06": 0.14}, "lowest_site_at_the_interface": {"relaxed_in": "r2SCAN", "place": "the first atomic layer of Si", "sort": "in place of Si", "height_over_the_boundary_A": -1.1, "neighbours": "3 Si at 1.76 to 1.86 Å", "replaces_atom": 143, "moved_off_that_site_A": 0.8, "largest_move_of_another_atom_A": 0.7}, "partition_energy_eV": {"inside WSi₂ less inside Si": {"r2SCAN": 1.81, "HSE06": null}}, "barriers_eV": {"r2SCAN": {"clean": {"for electrons": 0.59, "for holes": 0.19}, "doped": {"for electrons": 0.71, "for holes": 0.07}}, "HSE06": {"clean": {"for electrons": 0.83, "for holes": 0.32}, "doped": {"for electrons": 0.97, "for holes": 0.18}}}, "over_all_sorts_of_site_in_r2SCAN": {"lowest_sort": {"at the interface": "as an interstitial", "inside Si": "as an interstitial", "inside WSi₂": "as an interstitial"}, "segregation_energy_eV": {"from the interior of Si": -2.22, "from the interior of WSi₂": -3.8}, "electron_barrier_shift_eV": 0.03}, "sites": [{"relaxed_in": "r2SCAN", "place": "the interior of Si", "sort": "in place of Si", "height_over_the_boundary_A": -15.4, "neighbours": "3 Si at 1.83 to 1.84 Å", "replaces_atom": 63, "moved_off_that_site_A": 0.5, "moment_muB": {"r2SCAN": 1.0}, "counts_as_the_interface": false, "energy_eV": {"r2SCAN": 1.48, "HSE06": null}}, {"relaxed_in": "r2SCAN", "place": "the interior of Si", "sort": "in place of Si", "height_over_the_boundary_A": -15.1, "neighbours": "4 Si at 1.97 to 2.10 Å", "replaces_atom": 63, "counts_as_the_interface": false, "energy_eV": {"r2SCAN": 1.64}, "raises_the_upper_ends_levels_against_the_lowers_by_eV": {"r2SCAN": 0.38}}, {"relaxed_in": "r2SCAN", "place": "the interior of Si", "sort": "as an interstitial", "height_over_the_boundary_A": -13.7, "neighbours": "3 Si at 1.72 to 1.77 Å", "largest_move_of_another_atom_A": 0.7, "moment_muB": {"r2SCAN": 0.9}, "counts_as_the_interface": false, "energy_eV": {"r2SCAN": 1.41}, "raises_the_upper_ends_levels_against_the_lowers_by_eV": {"r2SCAN": 0.27}}, {"relaxed_in": "r2SCAN", "place": "the interior of Si", "sort": "as an interstitial", "height_over_the_boundary_A": -12.4, "neighbours": "3 Si at 1.72 to 1.78 Å", "largest_move_of_another_atom_A": 0.7, "moment_muB": {"r2SCAN": 0.8}, "counts_as_the_interface": false, "energy_eV": {"r2SCAN": 1.4}, "raises_the_upper_ends_levels_against_the_lowers_by_eV": {"r2SCAN": 0.3}}, {"relaxed_in": "r2SCAN", "place": "the seventh atomic layer of Si", "sort": "in place of Si", "height_over_the_boundary_A": -8.0, "neighbours": "3 Si at 1.83 to 1.84 Å", "replaces_atom": 100, "moved_off_that_site_A": 0.5, "moment_muB": {"r2SCAN": 1.0}, "counts_as_the_interface": false, "energy_eV": {"r2SCAN": 1.38}}, {"relaxed_in": "r2SCAN", "place": "the third atomic layer of Si", "sort": "in place of Si", "height_over_the_boundary_A": -3.3, "neighbours": "3 Si at 1.83 to 1.85 Å", "replaces_atom": 141, "moved_off_that_site_A": 0.6, "counts_as_the_interface": true, "energy_eV": {"r2SCAN": 0.28, "HSE06": 0.13}, "electron_barrier_shift_eV": {"r2SCAN": 0.0, "HSE06": 0.0}}, {"relaxed_in": "r2SCAN", "place": "the third atomic layer of Si", "sort": "in place of Si", "height_over_the_boundary_A": -3.0, "neighbours": "4 Si at 1.92 to 2.00 Å", "replaces_atom": 135, "counts_as_the_interface": true, "energy_eV": {"r2SCAN": 0.44}, "electron_barrier_shift_eV": {"r2SCAN": -0.29}}, {"relaxed_in": "r2SCAN", "place": "the second atomic layer of Si", "sort": "in place of Si", "height_over_the_boundary_A": -1.8, "neighbours": "3 Si at 1.82 to 1.85 Å", "replaces_atom": 113, "moved_off_that_site_A": 0.5, "largest_move_of_another_atom_A": 1.0, "counts_as_the_interface": true, "energy_eV": {"r2SCAN": 0.32}, "electron_barrier_shift_eV": {"r2SCAN": 0.01}}, {"relaxed_in": "r2SCAN", "place": "the interface", "sort": "as an interstitial", "height_over_the_boundary_A": -1.5, "neighbours": "3 Si at 1.71 to 1.80 Å", "largest_move_of_another_atom_A": 0.7, "counts_as_the_interface": true, "energy_eV": {"r2SCAN": -0.82, "HSE06": -1.0}, "electron_barrier_shift_eV": {"r2SCAN": 0.03, "HSE06": 0.02}}, {"relaxed_in": "r2SCAN", "place": "the first atomic layer of Si", "sort": "in place of Si", "height_over_the_boundary_A": -1.1, "neighbours": "3 Si at 1.76 to 1.86 Å", "replaces_atom": 143, "moved_off_that_site_A": 0.8, "largest_move_of_another_atom_A": 0.7, "counts_as_the_interface": true, "energy_eV": {"r2SCAN": 0.0, "HSE06": 0.0}, "electron_barrier_shift_eV": {"r2SCAN": 0.12, "HSE06": 0.14}}, {"relaxed_in": "r2SCAN", "place": "the first atomic layer of WSi₂", "sort": "in place of Si", "height_over_the_boundary_A": 0.4, "neighbours": "3 Si at 1.81 to 1.87 Å and 1 W at 2.41 Å", "replaces_atom": 189, "moved_off_that_site_A": 0.8, "largest_move_of_another_atom_A": 1.1, "counts_as_the_interface": true, "energy_eV": {"r2SCAN": 0.19}, "electron_barrier_shift_eV": {"r2SCAN": 0.01}}, {"relaxed_in": "r2SCAN", "place": "the interior of WSi₂", "sort": "as an interstitial", "height_over_the_boundary_A": 7.7, "neighbours": "2 Si at 1.75 to 1.77 Å and 2 W at 2.04 to 2.06 Å", "counts_as_the_interface": false, "energy_eV": {"r2SCAN": 2.97}}, {"relaxed_in": "r2SCAN", "place": "the interior of WSi₂", "sort": "in place of Si", "height_over_the_boundary_A": 8.9, "neighbours": "1 Si at 1.76 Å and 4 W at 2.23 to 2.28 Å", "replaces_atom": 194, "moved_off_that_site_A": 1.1, "counts_as_the_interface": false, "energy_eV": {"r2SCAN": 3.29, "HSE06": 3.43}}, {"relaxed_in": "r2SCAN", "place": "the interior of WSi₂", "sort": "in place of W", "height_over_the_boundary_A": 9.2, "neighbours": "4 Si at 1.73 to 1.93 Å", "replaces_atom": 192, "moved_off_that_site_A": 1.3, "counts_as_the_interface": false, "energy_eV": {"r2SCAN": 2.98}}], "change_in_an_electrons_potential_energy": {"about": "In r²SCAN, with the dopant on that lowest site: the median over the other atoms in slices of 4 Å, against the deep atoms of Si.", "height_over_the_boundary_A": [-29, -26, -22, -18, -14, -10, -6, -2, 2, 6, 10, 15], "eV": [0.0, 0.0, 0.0, 0.0, 0.0, 0.0, 0.01, -0.04, -0.05, -0.1, -0.12, -0.12]}, "why_null": ["For HSE06's segregation energy from Si, HSE06's partition energy and an energy in sites: the metal took on a moment far from the dopant, which the clean cell wasn't allowed."], "structures": {"about": "Cartesian positions in Å, both relaxed in r²SCAN. The doped one has the lowest site at the interface, and began from PET-MAD's relaxed structure. Atoms count from 1.", "cell": [[-7.6993, 0.0, 0.0], [-3.8496, -11.5489, 0.0], [0.0, 0.0, 58.7165]], "boundary_z": 36.51, "held_atoms": [1, 2, 9, 10, 17, 18, 25, 26, 33, 34, 41, 42, 49, 50, 51, 52, 53, 54, 55, 56, 57, 58, 59, 60, 196, 198, 199, 200, 201, 202, 208, 210, 211, 212, 213, 214, 220, 222, 223, 224, 225, 226, 232, 234, 235, 236, 237, 238, 244, 246, 247, 248, 249, 250], "clean": ["Si -3.859 -9.932 7.873", "Si -5.785 -1.885 9.159", "Si -9.632 -11.513 10.518", "Si -3.857 -3.852 11.878", "Si -3.856 -1.927 13.238", "Si -1.930 -5.773 14.601", "Si -1.929 -3.848 15.961", "Si -7.703 -7.699 17.323", "Si -3.859 -6.082 7.873", "Si -9.634 -9.584 9.159", "Si -9.632 -7.663 10.518", "Si -3.857 -0.002 11.878", "Si -7.705 -9.626 13.239", "Si -1.930 -1.924 14.600", "Si -1.929 0.001 15.960", "Si -7.703 -3.848 17.323", "Si -7.709 -9.932 7.874", "Si -1.935 -1.885 9.159", "Si -5.782 -11.513 10.518", "Si -7.707 -3.852 11.878", "Si -7.705 -1.927 13.238", "Si -5.780 -5.773 14.601", "Si -5.778 -3.848 15.961", "Si -3.853 -7.699 17.323", "Si -7.709 -6.082 7.873", "Si -5.784 -9.584 9.159", "Si -5.782 -7.664 10.518", "Si -0.007 -0.002 11.878", "Si -3.856 -9.626 13.239", "Si -5.780 -1.924 14.599", "Si -5.779 0.001 15.960", "Si -3.853 -3.848 17.323", "Si -7.709 -2.233 7.873", "Si -5.784 -5.735 9.158", "Si -5.783 -3.814 10.518", "Si -3.857 -7.701 11.878", "Si -3.856 -5.776 13.239", "Si -9.630 -9.623 14.600", "Si -9.628 -7.698 15.961", "Si -3.853 0.001 17.321", "Si -3.860 -2.232 7.873", "Si -1.935 -5.735 9.158", "Si -1.933 -3.814 10.518", "Si -7.707 -7.701 11.878", "Si -7.705 -5.776 13.239", "Si -5.780 -9.623 14.600", "Si -5.778 -7.698 15.961", "Si -0.004 0.000 17.322", "H -3.859 -11.405 7.671", "H -3.859 -9.365 6.501", "H -3.859 -5.514 6.500", "H -3.860 -7.555 7.669", "H -7.709 -9.366 6.501", "H -7.709 -11.405 7.672", "H -7.709 -7.556 7.669", "H -7.709 -5.515 6.500", "H -7.709 -3.706 7.670", "H -7.709 -1.666 6.500", "H -3.860 -1.665 6.500", "H -3.859 -3.705 7.670", "Si -7.701 -5.773 18.683", "Si -5.776 -9.625 20.045", "Si -5.774 -7.700 21.403", "Si -3.850 -11.547 22.775", "Si -3.846 -9.618 24.134", "Si -5.771 -1.928 25.496", "Si -9.614 -11.547 26.852", "Si -3.850 -3.865 28.211", "Si -7.701 -1.923 18.684", "Si -5.776 -5.773 20.045", "Si -5.775 -3.847 21.405", "Si -3.849 -7.701 22.763", "Si -3.850 -5.778 24.123", "Si -9.616 -9.620 25.493", "Si -9.612 -7.689 26.847", "Si -7.691 -11.539 28.219", "Si -3.852 -5.773 18.683", "Si -9.626 -9.625 20.045", "Si -9.624 -7.700 21.402", "Si -3.848 0.000 22.772", "Si -7.694 -9.620 24.129", "Si -1.924 -1.926 25.498", "Si -5.771 -11.540 26.851", "Si -7.697 -3.874 28.206", "Si -3.852 -1.922 18.684", "Si -1.926 -5.773 20.045", "Si -1.926 -3.848 21.406", "Si -7.699 -7.699 22.763", "Si -7.699 -5.773 24.119", "Si -5.772 -9.613 25.496", "Si -5.778 -7.687 26.862", "Si -3.843 -11.544 28.205", "Si -7.701 -9.625 18.683", "Si -1.927 -1.923 20.046", "Si -1.924 0.001 21.410", "Si -7.699 -3.845 22.766", "Si -7.698 -1.924 24.135", "Si -5.777 -5.778 25.481", "Si -5.772 -3.863 26.847", "Si -3.836 -7.678 28.200", "Si -3.852 -9.625 18.683", "Si -5.776 -1.921 20.046", "Si -9.624 -11.547 21.411", "Si -3.850 -3.849 22.768", "Si -3.847 -1.927 24.133", "Si -1.922 -5.775 25.478", "Si -1.925 -3.862 26.849", "Si -7.703 -7.688 28.235", "Si -3.843 -1.934 29.552", "Si -1.915 -5.759 30.998", "Si -1.865 -3.809 32.357", "Si -7.686 -7.743 33.698", "Si -7.615 -5.819 35.029", "Si -5.830 -9.978 36.377", "Si -7.712 -9.616 29.594", "Si -1.910 -1.951 30.899", "Si -1.946 -0.008 32.196", "Si -7.570 -3.871 33.666", "Si -7.629 -1.985 35.102", "Si -7.695 -1.941 29.536", "Si -5.743 -5.791 30.966", "Si -5.698 -3.829 32.271", "Si -3.848 -7.702 33.745", "Si -3.809 -5.706 35.059", "Si -9.666 -10.299 36.232", "Si -3.846 -9.600 29.543", "Si -5.777 -1.930 30.890", "Si -5.871 -0.021 32.250", "Si -3.818 -3.772 33.709", "Si -3.863 -1.732 34.974", "Si -9.541 -5.638 36.378", "Si -3.825 -5.777 29.597", "Si -9.660 -9.606 30.946", "Si -9.631 -7.699 32.352", "Si -7.743 -11.502 33.479", "Si -7.717 -9.713 34.992", "Si -2.394 -0.835 36.584", "Si -7.690 -5.770 29.617", "Si -5.753 -9.601 30.909", "Si -5.754 -7.723 32.338", "Si -0.096 -0.054 33.645", "Si -3.905 -9.700 35.030", "Si -5.749 -1.143 36.285", "Si -4.733 -11.378 38.535", "W -2.192 -2.159 38.755", "Si -6.703 -10.239 40.854", "Si -3.483 -9.100 38.624", "W -4.146 -0.997 40.884", "Si -8.623 -9.089 43.136", "Si -5.411 -7.937 40.877", "W -9.902 -11.409 43.165", "Si -7.344 -6.800 43.137", "Si -4.757 -2.187 38.504", "W -6.052 -4.476 38.666", "Si -6.702 -0.994 40.865", "Si -7.362 -11.358 38.553", "W -7.973 -3.323 40.913", "Si -4.770 -11.390 43.148", "Si -9.256 -10.248 40.815", "W -2.205 -2.167 43.164", "Si -3.492 -9.110 43.139", "Si -4.733 -6.825 38.533", "W -6.044 -9.110 38.731", "Si -6.699 -5.640 40.864", "Si -3.510 -4.477 38.669", "W -7.990 -7.931 40.917", "Si -8.619 -4.470 43.154", "Si -5.409 -3.320 40.867", "W -9.910 -6.786 43.174", "Si -7.334 -2.177 43.144", "Si -8.592 -4.513 38.668", "W -9.892 -6.735 38.684", "Si -2.860 -3.321 40.901", "Si -7.336 -2.198 38.634", "W -4.142 -5.634 40.918", "Si -4.769 -2.151 43.139", "Si -1.560 -0.989 40.881", "W -6.057 -4.475 43.172", "Si -7.344 -11.418 43.130", "Si -8.620 -9.021 38.434", "W -9.916 -11.390 38.593", "Si -2.854 -7.940 40.876", "Si -7.331 -6.887 38.595", "W -4.119 -10.256 40.919", "Si -4.773 -6.778 43.153", "Si -9.274 -5.647 40.875", "W -6.057 -9.100 43.171", "Si -3.493 -4.490 43.149", "Si -1.346 -3.157 36.653", "Si -5.716 -5.312 36.401", "Si -2.846 -7.933 45.414", "W -4.130 -10.253 45.430", "Si -4.769 -6.777 47.685", "Si -9.265 -5.645 45.417", "W -6.054 -9.098 47.687", "Si -6.692 -5.619 49.948", "Si -3.489 -4.489 47.685", "W -7.977 -7.943 49.948", "Si -8.617 -4.464 52.216", "Si -5.412 -3.338 49.948", "W -9.902 -6.788 52.216", "Si -7.337 -2.183 52.217", "Si -6.697 -10.242 45.411", "W -4.129 -1.014 45.426", "Si -8.618 -9.087 47.683", "Si -5.417 -7.956 45.415", "W -9.903 -11.408 47.685", "Si -2.842 -7.928 49.948", "Si -7.339 -6.800 47.684", "W -4.127 -10.253 49.948", "Si -4.767 -6.774 52.216", "Si -9.262 -5.647 49.948", "W -6.052 -9.098 52.216", "Si -3.488 -4.493 52.217", "Si -2.845 -3.311 45.418", "W -4.131 -5.633 45.433", "Si -4.768 -2.155 47.685", "Si -1.564 -1.023 45.417", "W -6.053 -4.477 47.687", "Si -6.692 -0.999 49.948", "Si -7.339 -11.420 47.685", "W -7.977 -3.323 49.948", "Si -4.767 -11.393 52.216", "Si -9.262 -10.267 49.948", "W -2.203 -2.168 52.216", "Si -3.488 -9.112 52.217", "Si -6.694 -1.000 45.411", "W -7.981 -3.321 45.428", "Si -4.769 -11.395 47.685", "Si -9.264 -10.264 45.411", "W -2.204 -2.167 47.687", "Si -6.692 -10.238 49.948", "Si -3.489 -9.110 47.686", "W -4.127 -1.014 49.948", "Si -8.617 -9.083 52.216", "Si -5.412 -7.957 49.948", "W -9.902 -11.408 52.216", "Si -7.337 -6.802 52.217", "Si -6.695 -5.622 45.413", "W -7.981 -7.943 45.430", "Si -8.618 -4.466 47.685", "Si -5.414 -3.333 45.413", "W -9.903 -6.788 47.688", "Si -2.842 -3.309 49.948", "Si -7.338 -2.179 47.685", "W -4.127 -5.633 49.948", "Si -4.767 -2.154 52.216", "Si -1.563 -1.028 49.948", "W -6.052 -4.478 52.216", "Si -7.337 -11.422 52.217"], "doped": ["Si -3.859 -9.932 7.834", "Si -5.785 -1.885 9.119", "Si -9.634 -11.516 10.480", "Si -3.860 -3.864 11.840", "Si -3.859 -1.942 13.201", "Si -1.934 -5.796 14.565", "Si -1.933 -3.872 15.925", "Si -7.708 -7.732 17.289", "Si -3.859 -6.082 7.834", "Si -9.634 -9.584 9.120", "Si -9.634 -7.666 10.480", "Si -3.860 -0.014 11.840", "Si -7.709 -9.640 13.201", "Si -1.934 -1.946 14.562", "Si -1.934 -0.024 15.923", "Si -7.707 -3.880 17.287", "Si -7.709 -9.932 7.835", "Si -1.935 -1.885 9.120", "Si -5.784 -11.516 10.480", "Si -7.709 -3.864 11.840", "Si -7.709 -1.942 13.201", "Si -5.784 -5.796 14.564", "Si -5.783 -3.873 15.925", "Si -3.858 -7.732 17.289", "Si -7.709 -6.082 7.833", "Si -5.784 -9.584 9.120", "Si -5.784 -7.666 10.480", "Si -0.010 -0.014 11.840", "Si -3.859 -9.640 13.201", "Si -5.784 -1.946 14.562", "Si -5.783 -0.024 15.923", "Si -3.858 -3.880 17.288", "Si -7.709 -2.233 7.834", "Si -5.784 -5.735 9.119", "Si -5.784 -3.817 10.479", "Si -3.859 -7.713 11.840", "Si -3.859 -5.791 13.202", "Si -9.633 -9.645 14.563", "Si -9.633 -7.723 15.926", "Si -3.858 -0.032 17.285", "Si -3.860 -2.232 7.834", "Si -1.935 -5.735 9.119", "Si -1.935 -3.817 10.480", "Si -7.709 -7.713 11.840", "Si -7.709 -5.791 13.202", "Si -5.784 -9.645 14.563", "Si -5.783 -7.723 15.926", "Si -0.009 -0.032 17.285", "H -3.859 -11.405 7.632", "H -3.859 -9.365 6.461", "H -3.859 -5.514 6.461", "H -3.860 -7.555 7.630", "H -7.709 -9.365 6.462", "H -7.709 -11.405 7.632", "H -7.709 -7.555 7.630", "H -7.709 -5.515 6.461", "H -7.709 -3.706 7.631", "H -7.709 -1.666 6.461", "H -3.860 -1.665 6.461", "H -3.859 -3.705 7.631", "Si -7.707 -5.808 18.649", "Si -5.783 -9.670 20.011", "Si -5.782 -7.746 21.368", "Si -3.859 -11.601 22.747", "Si -3.857 -9.672 24.103", "Si -5.780 -1.994 25.474", "Si -9.624 -11.609 26.825", "Si -3.866 -3.958 28.183", "Si -7.707 -1.957 18.649", "Si -5.782 -5.815 20.011", "Si -5.782 -3.890 21.370", "Si -3.857 -7.755 22.728", "Si -3.860 -5.832 24.084", "Si -9.626 -9.683 25.459", "Si -9.622 -7.750 26.806", "Si -7.699 -11.607 28.192", "Si -3.858 -5.807 18.649", "Si -9.632 -9.670 20.011", "Si -9.632 -7.746 21.367", "Si -3.855 -0.054 22.744", "Si -7.703 -9.674 24.098", "Si -1.933 -1.993 25.476", "Si -5.782 -11.603 26.819", "Si -7.709 -3.965 28.183", "Si -3.858 -1.956 18.649", "Si -1.933 -5.815 20.010", "Si -1.933 -3.891 21.371", "Si -7.708 -7.753 22.727", "Si -7.709 -5.827 24.079", "Si -5.782 -9.670 25.468", "Si -5.789 -7.740 26.830", "Si -3.857 -11.612 28.176", "Si -7.708 -9.661 18.649", "Si -1.933 -1.964 20.010", "Si -1.932 -0.046 21.379", "Si -7.707 -3.894 22.731", "Si -7.707 -1.981 24.110", "Si -5.788 -5.840 25.439", "Si -5.787 -3.940 26.818", "Si -3.842 -7.739 28.162", "Si -3.858 -9.661 18.649", "Si -5.782 -1.962 20.012", "Si -9.632 -11.593 21.382", "Si -3.858 -3.899 22.733", "Si -3.857 -1.985 24.108", "Si -1.933 -5.837 25.437", "Si -1.937 -3.939 26.824", "Si -7.719 -7.747 28.198", "Si -3.860 -2.021 29.504", "Si -1.932 -5.833 31.024", "Si -1.891 -3.858 32.378", "Si -7.720 -7.892 33.746", "Si -7.584 -5.911 35.021", "Si -5.910 -10.189 36.348", "Si -7.718 -9.670 29.553", "Si -1.931 -2.051 30.848", "Si -1.968 -0.090 32.091", "Si -7.546 -3.970 33.632", "Si -7.340 -1.984 34.925", "Si -7.712 -2.024 29.492", "Si -5.754 -5.921 30.959", "Si -5.707 -3.939 32.204", "Si -3.829 -7.856 33.809", "Si -3.774 -5.781 35.060", "Si -9.732 -11.127 36.161", "Si -3.857 -9.657 29.501", "Si -5.793 -2.021 30.837", "Si -5.887 -0.086 32.154", "Si -3.883 -3.839 33.698", "Si -4.182 -1.754 34.870", "Si -9.487 -5.647 36.373", "Si -3.832 -5.864 29.592", "Si -9.668 -9.660 30.893", "Si -9.643 -7.794 32.364", "Si -7.745 -11.571 33.359", "Si -7.858 -9.917 35.001", "Si -2.615 -1.030 36.549", "Si -7.710 -5.857 29.618", "Si -5.761 -9.652 30.874", "Si -5.759 -7.837 32.392", "Si -0.139 -0.136 33.508", "Si -3.897 -9.937 35.047", "N -5.802 -1.280 35.421", "Si -4.729 -11.367 38.592", "W -2.192 -2.146 38.776", "Si -6.688 -10.222 40.847", "Si -3.464 -9.084 38.583", "W -4.133 -0.991 40.907", "Si -8.616 -9.075 43.135", "Si -5.406 -7.928 40.857", "W -9.897 -11.398 43.174", "Si -7.336 -6.786 43.135", "Si -4.767 -2.126 38.602", "W -6.047 -4.466 38.638", "Si -6.699 -0.983 40.864", "Si -7.346 -11.380 38.568", "W -7.960 -3.307 40.896", "Si -4.764 -11.381 43.147", "Si -9.250 -10.224 40.837", "W -2.198 -2.159 43.166", "Si -3.485 -9.097 43.138", "Si -4.733 -6.803 38.510", "W -6.039 -9.115 38.688", "Si -6.693 -5.621 40.842", "Si -3.515 -4.443 38.663", "W -7.982 -7.919 40.913", "Si -8.613 -4.460 43.143", "Si -5.402 -3.311 40.858", "W -9.903 -6.773 43.171", "Si -7.331 -2.168 43.137", "Si -8.627 -4.497 38.642", "W -9.889 -6.715 38.672", "Si -2.850 -3.312 40.909", "Si -7.292 -2.126 38.573", "W -4.135 -5.617 40.911", "Si -4.769 -2.144 43.140", "Si -1.555 -0.981 40.886", "W -6.053 -4.468 43.169", "Si -7.338 -11.402 43.140", "Si -8.638 -9.004 38.519", "W -9.890 -11.357 38.686", "Si -2.852 -7.926 40.860", "Si -7.320 -6.878 38.567", "W -4.121 -10.229 40.923", "Si -4.768 -6.768 43.144", "Si -9.264 -5.635 40.868", "W -6.053 -9.086 43.171", "Si -3.487 -4.481 43.147", "Si -0.996 -3.053 36.696", "Si -5.681 -5.377 36.392", "Si -2.842 -7.924 45.411", "W -4.127 -10.243 45.431", "Si -4.767 -6.773 47.684", "Si -9.261 -5.637 45.412", "W -6.051 -9.093 47.688", "Si -6.692 -5.619 49.948", "Si -3.487 -4.486 47.684", "W -7.977 -7.943 49.948", "Si -8.617 -4.464 52.216", "Si -5.412 -3.338 49.948", "W -9.902 -6.788 52.216", "Si -7.337 -2.183 52.217", "Si -6.692 -10.232 45.410", "W -4.124 -1.008 45.428", "Si -8.616 -9.082 47.682", "Si -5.413 -7.947 45.412", "W -9.901 -11.404 47.686", "Si -2.842 -7.928 49.948", "Si -7.337 -6.795 47.683", "W -4.127 -10.253 49.948", "Si -4.767 -6.774 52.216", "Si -9.262 -5.647 49.948", "W -6.052 -9.098 52.216", "Si -3.488 -4.493 52.217", "Si -2.842 -3.305 45.417", "W -4.127 -5.626 45.431", "Si -4.767 -2.153 47.684", "Si -1.560 -1.016 45.417", "W -6.052 -4.474 47.686", "Si -6.692 -0.999 49.948", "Si -7.336 -11.415 47.683", "W -7.977 -3.323 49.948", "Si -4.767 -11.393 52.216", "Si -9.262 -10.267 49.948", "W -2.203 -2.168 52.216", "Si -3.488 -9.112 52.217", "Si -6.690 -0.993 45.410", "W -7.978 -3.314 45.427", "Si -4.766 -11.391 47.684", "Si -9.261 -10.256 45.411", "W -2.202 -2.164 47.687", "Si -6.692 -10.238 49.948", "Si -3.487 -9.105 47.685", "W -4.127 -1.014 49.948", "Si -8.617 -9.083 52.216", "Si -5.412 -7.957 49.948", "W -9.902 -11.408 52.216", "Si -7.337 -6.802 52.217", "Si -6.691 -5.614 45.410", "W -7.977 -7.934 45.430", "Si -8.616 -4.462 47.684", "Si -5.411 -3.327 45.412", "W -9.901 -6.783 47.687", "Si -2.842 -3.309 49.948", "Si -7.336 -2.175 47.684", "W -4.127 -5.633 49.948", "Si -4.767 -2.154 52.216", "Si -1.563 -1.028 49.948", "W -6.052 -4.478 52.216", "Si -7.337 -11.422 52.217"]}, "notes_on_the_results": {"warnings": ["At the interface r²SCAN puts N 0.82 eV lower as an interstitial, so the main values aren't those of its lowest site.", "Inside WSi₂, r²SCAN puts N 0.32 eV lower as an interstitial, so the main value from there isn't counted from its lowest site."]}, "run_times": ["r²SCAN relaxation in our DFT code, 50 runs (250 to 251 atoms): 329 to 868 s each on 16 vCPUs (AMD EPYC).", "search of the dopant's sites with the learned potential PET-MAD (250 atoms): 1,208 s on 16 vCPUs (AMD EPYC).", "r²SCAN single point in our DFT code, 18 runs (2 to 251 atoms): 3 to 878 s each on 16 vCPUs (AMD EPYC).", "r²SCAN single point in our DFT code, 15 runs (250 to 251 atoms): 254 to 517 s each on 32 vCPUs (AMD EPYC).", "run in our DFT code that needed a larger machine, 5 runs (250 to 251 atoms): 474 to 647 s each on 16 vCPUs (AMD EPYC).", "r²SCAN relaxation in our DFT code, 4 runs (250 to 251 atoms): 491 to 613 s each on 32 vCPUs (AMD EPYC).", "run in our DFT code that needed a larger machine, 4 runs (250 to 251 atoms): 841 to 1,478 s each on 60 vCPUs (AMD EPYC, Intel Xeon).", "r²SCAN single point in our DFT code, 4 runs (250 to 251 atoms): 886 to 2,184 s each on 60 vCPUs (Intel Xeon).", "HSE06 single point in our DFT code, 2 runs (2 to 250 atoms): 7 to 229 s each on 16 vCPUs (AMD EPYC).", "HSE06 single point in our DFT code, 11 runs (250 to 251 atoms): 118 to 441 s each on 32 vCPUs (AMD EPYC).", "run in our DFT code that needed a larger machine (250 atoms): 637 s on 32 vCPUs (AMD EPYC).", "HSE06 single point in our DFT code (250 atoms): 788 s on 60 vCPUs (Intel Xeon).", "r²SCAN band edges of a bulk crystal in our DFT code, 2 runs (2 atoms): 5 s each on 16 vCPUs (AMD EPYC).", "HSE06 band edges of a bulk crystal in our DFT code (2 atoms): 7 s on 16 vCPUs (AMD EPYC)."]}